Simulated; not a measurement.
{"formula": "Y3Mg2Ga", "space_group": "P-3m1", "property": "electric field gradients and quadrupole couplings", "method": {"name": "r²SCAN", "program": "dft", "known_error": "In our tests on 74 crystals, 83 quadrupole couplings of various elements lay typically 10% from the measured ones, and within 25% four times in five, though small ones can be far off."}, "notes": ["The gradients are for atoms at rest. Vzz is the tensor's principal value of largest size. A coupling is the size of eQVzz/h, for the isotope's tabulated quadrupole moment Q (Stone, IAEA, INDC(NDS)-0833, 2021). A site's number counts its element's sites in the structure's order."], "caution": "Some of these results are doubtful; see the notes after them.", "structure": {"cell": {"a": 5.245, "c": 6.453}, "sites": [["Y", "1a", 0, 0, 0], ["Y", "2d", "1/3", "2/3", 0.3475], ["Mg", "2d", "1/3", "2/3", 0.8537], ["Ga", "1b", 0, 0, 0.5]], "relaxed_in": "r²SCAN", "starting_structure": "a calculated one from the Alexandria database"}, "values": {"sites": {"Y1": {"Vzz_1e21_V_per_m2": 0.19, "asymmetry": 0.0}, "Y2": {"Vzz_1e21_V_per_m2": -0.33, "asymmetry": 0.0}, "Mg": {"Vzz_1e21_V_per_m2": 0.01}, "Ga": {"Vzz_1e21_V_per_m2": 0.75, "asymmetry": 0.0, "Vzz_axis": "along c (towards a neighbouring Y)", "isotope": "69Ga", "quadrupole_coupling_size_MHz": 3.11, "highest_NQR_line_MHz": 1.56}}}, "ground_state": {"method": "r²SCAN", "program": "dft", "energy_above_hull_meV_per_atom": 44, "magnetic_order": "none"}, "notes_on_the_results": {"notes": ["By Löwdin's projections, Ga's p orbital along the axis of Vzz holds 0.94 electrons, and the two across it 0.97 each on average. These counts move charge from anions to cations, so they compare only between sites with like neighbours, and to about 0.03 electron. In our tests an imbalance of under 0.2 electron followed the gradient poorly.", "At Y1, Y2 and Mg, a coarser mesh of k-points may change the gradient by up to a quarter, or by 0.04 × 10²¹ V/m² where it is small.", "At Mg the asymmetry comes out as 0.00, and 25Mg's coupling and highest NQR line as 0.039 and 0.012 MHz. Only Vzz is given as a value, and it shows only that the gradient is near zero, since in a metal so small a one may be mostly the k-mesh's noise."]}, "run_times": {"this_property": ["r²SCAN single point with electric field gradients (6 atoms, 3,159 k-points): 10 s on 16 vCPUs (AMD EPYC).", "r²SCAN single point with electric field gradients (6 atoms, 1,152 k-points): 14 s on 4 vCPUs (AMD EPYC).", "r²SCAN single point (6 atoms, 800 k-points): 15 s on 4 vCPUs (AMD EPYC).", "Together these used 4.6 vCPU-minutes."]}}